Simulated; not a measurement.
{"series": "HfO2 with 1 X on cation sites and 1 anion vacancy, in a cell of 32 formula units, as a (001) film at -1% strain", "what_changes": "the element X", "about": "These values are gathered from the members' own records, and the series may have further members that aren't given here. A pair of members is compared in the methods that have both. The methods disagree on it if two put it in opposite orders, each by more than any stated margin, and it's otherwise too close to tell if one is within that margin. Signs are counted likewise. A percentage is null where the mean size is within the margin. Agreement between methods doesn't show that they're right.", "quantities": [{"quantity": "the monoclinic (P2₁/c) phase's energy over that of the polar phase in the film's named orientation, in meV per formula unit", "methods_and_checks": ["DFT, from structures that the learned potential PET-MAD proposed. Each semilocal functional has its own relaxations, and any other method is a single point on those of r²SCAN+rVV10. A film is a bulk cell, strained from its own composition's stress-free polar phase. This phase takes its lowest orientation on that plane in r²SCAN+rVV10, while the polar one that it's set against isn't turned. The other methods mostly keep that orientation, which needn't be their lowest. The nearest checks against measurements follow, for r²SCAN+rVV10. The tetragonal phase's energy over the monoclinic's at 0 K, against the heats of that change in hot HfO2 and ZrO2: 28% too high on 2 values (mark 30%); the change is 98% off. This missed our marks. Whether the dopants with which one lab found a high remanent polarisation (Y, La, Sr, Ba, Nd, Sm and Er) favour polar over monoclinic HfO2, at 6.25%, more than those with a low one (Al, Ga, In, Mg, Co and Ni): 42 of 42 pairs go the right way. This met our marks. The order within either group wasn't tested. Which way HfO2's phases move with more Y, Sr, Ba, Mg or Ce, against experiment: 5 of 6 go the right way. This met our marks. The wrong one is Mg's."], "members": [{"member": "Sr", "r²SCAN+rVV10": -22.6, "r²SCAN": -37.5, "PBEsol": -37.4, "LDA": -26.4, "HSE06": -42.2}, {"member": "Mg", "r²SCAN+rVV10": -35.7, "r²SCAN": -50.5, "PBEsol": -49.8, "LDA": -39.4, "HSE06": -54.8}, {"member": "Ca", "r²SCAN+rVV10": -28.6, "r²SCAN": -43.9, "PBEsol": -43.7, "LDA": -32.8, "HSE06": -48.6}, {"member": "Ba", "r²SCAN+rVV10": -21.8, "r²SCAN": -36.1, "PBEsol": -35.9, "LDA": -25.3, "HSE06": -40.2}], "agreement": {"margin": 2.0, "all methods": {"on_each_member's_sign": {"agree": 4, "disagree": 0}, "on_each_pair's_order": {"agree": 5, "disagree": 0, "too_close_to_tell": 1}}, "r²SCAN against r²SCAN+rVV10": {"on_each_member's_sign": {"agree": 4, "disagree": 0}, "on_each_pair's_order": {"agree": 5, "disagree": 0, "too_close_to_tell": 1}, "mean_difference": -14.8, "mean_absolute_difference_as_percent_of_the_mean_size": 54.6, "mean_absolute_difference_in_changes_between_members_as_percent_of_their_mean_size": 6.5}, "PBEsol against r²SCAN+rVV10": {"on_each_member's_sign": {"agree": 4, "disagree": 0}, "on_each_pair's_order": {"agree": 5, "disagree": 0, "too_close_to_tell": 1}, "mean_difference": -14.5, "mean_absolute_difference_as_percent_of_the_mean_size": 53.4, "mean_absolute_difference_in_changes_between_members_as_percent_of_their_mean_size": 7.8}, "LDA against r²SCAN+rVV10": {"on_each_member's_sign": {"agree": 4, "disagree": 0}, "on_each_pair's_order": {"agree": 5, "disagree": 0, "too_close_to_tell": 1}, "mean_difference": -3.8, "mean_absolute_difference_as_percent_of_the_mean_size": 14.0, "mean_absolute_difference_in_changes_between_members_as_percent_of_their_mean_size": 4.6}, "HSE06 against r²SCAN+rVV10": {"on_each_member's_sign": {"agree": 4, "disagree": 0}, "on_each_pair's_order": {"agree": 5, "disagree": 0, "too_close_to_tell": 1}, "mean_difference": -19.3, "mean_absolute_difference_as_percent_of_the_mean_size": 70.9, "mean_absolute_difference_in_changes_between_members_as_percent_of_their_mean_size": 11.1}}}, {"quantity": "the tetragonal (P4₂/nmc) phase's energy over that of the polar phase in the film's named orientation, in meV per formula unit", "methods_and_checks": ["DFT, from structures that the learned potential PET-MAD proposed. Each semilocal functional has its own relaxations, and any other method is a single point on those of r²SCAN+rVV10. A film is a bulk cell, strained from its own composition's stress-free polar phase. This phase takes its lowest orientation on that plane in r²SCAN+rVV10, while the polar one that it's set against isn't turned. The other methods mostly keep that orientation, which needn't be their lowest. The nearest checks against measurements follow, for r²SCAN+rVV10. The tetragonal phase's energy over the monoclinic's at 0 K, against the heats of that change in hot HfO2 and ZrO2: 28% too high on 2 values (mark 30%); the change is 98% off. This missed our marks. Whether the dopants with which one lab found a high remanent polarisation (Y, La, Sr, Ba, Nd, Sm and Er) favour polar over monoclinic HfO2, at 6.25%, more than those with a low one (Al, Ga, In, Mg, Co and Ni): 42 of 42 pairs go the right way. This met our marks. The order within either group wasn't tested. Which way HfO2's phases move with more Y, Sr, Ba, Mg or Ce, against experiment: 5 of 6 go the right way. This met our marks. The wrong one is Mg's."], "members": [{"member": "Sr", "note": "No value, as the tetragonal phase distorted past our own limits for counting it as that phase."}, {"member": "Mg", "note": "Its own record lists a doubt. The cell that is listed as tetragonal is so only on average. It has distorted with the cell's own period, and only 29% of the Hf and Zr that could have eight bonds keep them. An undistorted tetragonal phase would lie higher.", "r²SCAN+rVV10": 57.0, "r²SCAN": 57.3, "PBEsol": 50.1, "LDA": 46.4, "HSE06": 50.6}, {"member": "Ca", "note": "Its own record lists a doubt. Of the Hf and Zr that could have eight bonds in the tetragonal cell, fewer keep them in r²SCAN (29%) than in r²SCAN+rVV10 (100%). So that cell has distorted there, and part of the difference between the functionals is one of structure.", "r²SCAN+rVV10": 61.5, "PBEsol": 56.7, "LDA": 48.4, "HSE06": 56.5}, {"member": "Ba", "note": "Its own record lists a doubt. The cell that is listed as tetragonal is so only on average. It has distorted with the cell's own period, and only 55% of the Hf and Zr that could have eight bonds keep them. An undistorted tetragonal phase would lie higher.", "r²SCAN+rVV10": 70.5, "r²SCAN": 71.7, "PBEsol": 61.4, "LDA": 55.8, "HSE06": 61.5}]}, {"quantity": "the best-oriented polar phase's energy over that of the polar phase in the film's named orientation, in meV per formula unit", "methods_and_checks": ["DFT, from structures that the learned potential PET-MAD proposed. Each semilocal functional has its own relaxations, and any other method is a single point on those of r²SCAN+rVV10. A film is a bulk cell, strained from its own composition's stress-free polar phase. This phase takes its lowest orientation on that plane in r²SCAN+rVV10, while the polar one that it's set against isn't turned. The other methods mostly keep that orientation, which needn't be their lowest. The nearest checks against measurements follow, for r²SCAN+rVV10. The tetragonal phase's energy over the monoclinic's at 0 K, against the heats of that change in hot HfO2 and ZrO2: 28% too high on 2 values (mark 30%); the change is 98% off. This missed our marks. Whether the dopants with which one lab found a high remanent polarisation (Y, La, Sr, Ba, Nd, Sm and Er) favour polar over monoclinic HfO2, at 6.25%, more than those with a low one (Al, Ga, In, Mg, Co and Ni): 42 of 42 pairs go the right way. This met our marks. The order within either group wasn't tested. Which way HfO2's phases move with more Y, Sr, Ba, Mg or Ce, against experiment: 5 of 6 go the right way. This met our marks. The wrong one is Mg's."], "members": [{"member": "Sr", "r²SCAN+rVV10": 0.0, "r²SCAN": 0.0, "PBEsol": 0.0, "LDA": 0.0, "HSE06": 0.0}, {"member": "Mg", "r²SCAN+rVV10": 0.0, "r²SCAN": 0.0, "PBEsol": 0.0, "LDA": 0.0, "HSE06": 0.0}, {"member": "Ca", "r²SCAN+rVV10": 0.0, "r²SCAN": 0.0, "PBEsol": 0.0, "LDA": 0.0, "HSE06": 0.0}, {"member": "Ba", "r²SCAN+rVV10": 0.0, "r²SCAN": 0.0, "PBEsol": 0.0, "LDA": 0.0, "HSE06": 0.0}], "agreement": {"margin": 2.0, "all methods": {"on_each_member's_sign": {"agree": 0, "disagree": 0, "too_close_to_tell": 4}, "on_each_pair's_order": {"agree": 0, "disagree": 0, "too_close_to_tell": 6}}, "r²SCAN against r²SCAN+rVV10": {"on_each_member's_sign": {"agree": 0, "disagree": 0, "too_close_to_tell": 4}, "on_each_pair's_order": {"agree": 0, "disagree": 0, "too_close_to_tell": 6}, "mean_difference": 0.0, "mean_absolute_difference_as_percent_of_the_mean_size": null, "mean_absolute_difference_in_changes_between_members_as_percent_of_their_mean_size": null}, "PBEsol against r²SCAN+rVV10": {"on_each_member's_sign": {"agree": 0, "disagree": 0, "too_close_to_tell": 4}, "on_each_pair's_order": {"agree": 0, "disagree": 0, "too_close_to_tell": 6}, "mean_difference": 0.0, "mean_absolute_difference_as_percent_of_the_mean_size": null, "mean_absolute_difference_in_changes_between_members_as_percent_of_their_mean_size": null}, "LDA against r²SCAN+rVV10": {"on_each_member's_sign": {"agree": 0, "disagree": 0, "too_close_to_tell": 4}, "on_each_pair's_order": {"agree": 0, "disagree": 0, "too_close_to_tell": 6}, "mean_difference": 0.0, "mean_absolute_difference_as_percent_of_the_mean_size": null, "mean_absolute_difference_in_changes_between_members_as_percent_of_their_mean_size": null}, "HSE06 against r²SCAN+rVV10": {"on_each_member's_sign": {"agree": 0, "disagree": 0, "too_close_to_tell": 4}, "on_each_pair's_order": {"agree": 0, "disagree": 0, "too_close_to_tell": 6}, "mean_difference": 0.0, "mean_absolute_difference_as_percent_of_the_mean_size": null, "mean_absolute_difference_in_changes_between_members_as_percent_of_their_mean_size": null}}}, {"quantity": "the polar phase's gap, in eV", "methods_and_checks": ["DFT, from structures that the learned potential PET-MAD proposed. Each semilocal functional has its own relaxations, and any other method is a single point on those of r²SCAN+rVV10. A film is a bulk cell, strained from its own composition's stress-free polar phase. The gap counts a defect's level. The nearest checks against measurements follow. The HSE06 gap, against a film of Hf0.5Zr0.5O2: 6% too high on 1 value (mark 10%). This met our marks."], "members": [{"member": "Sr", "r²SCAN+rVV10": 4.21, "r²SCAN": 4.26, "PBEsol": 3.72, "LDA": 3.68, "HSE06": 5.34}, {"member": "Mg", "r²SCAN+rVV10": 4.21, "r²SCAN": 4.29, "PBEsol": 3.78, "LDA": 3.73, "HSE06": 5.38}, {"member": "Ca", "r²SCAN+rVV10": 4.06, "r²SCAN": 4.15, "PBEsol": 3.66, "LDA": 3.61, "HSE06": 5.23}, {"member": "Ba", "r²SCAN+rVV10": 4.55, "r²SCAN": 4.56, "PBEsol": 3.97, "LDA": 3.95, "HSE06": 5.63}], "agreement": {"margin": 0.03, "all methods": {"on_each_member's_sign": {"agree": 4, "disagree": 0}, "on_each_pair's_order": {"agree": 5, "disagree": 0, "too_close_to_tell": 1}}, "r²SCAN against r²SCAN+rVV10": {"on_each_member's_sign": {"agree": 4, "disagree": 0}, "on_each_pair's_order": {"agree": 5, "disagree": 0, "too_close_to_tell": 1}, "mean_difference": 0.0575, "mean_absolute_difference_as_percent_of_the_mean_size": 1.4, "mean_absolute_difference_in_changes_between_members_as_percent_of_their_mean_size": 18.4}, "PBEsol against r²SCAN+rVV10": {"on_each_member's_sign": {"agree": 4, "disagree": 0}, "on_each_pair's_order": {"agree": 5, "disagree": 0, "too_close_to_tell": 1}, "mean_difference": -0.475, "mean_absolute_difference_as_percent_of_the_mean_size": 11.2, "mean_absolute_difference_in_changes_between_members_as_percent_of_their_mean_size": 40.8}, "LDA against r²SCAN+rVV10": {"on_each_member's_sign": {"agree": 4, "disagree": 0}, "on_each_pair's_order": {"agree": 5, "disagree": 0, "too_close_to_tell": 1}, "mean_difference": -0.515, "mean_absolute_difference_as_percent_of_the_mean_size": 12.1, "mean_absolute_difference_in_changes_between_members_as_percent_of_their_mean_size": 34.0}, "HSE06 against r²SCAN+rVV10": {"on_each_member's_sign": {"agree": 4, "disagree": 0}, "on_each_pair's_order": {"agree": 5, "disagree": 0, "too_close_to_tell": 1}, "mean_difference": 1.14, "mean_absolute_difference_as_percent_of_the_mean_size": 26.7, "mean_absolute_difference_in_changes_between_members_as_percent_of_their_mean_size": 21.1}}}, {"quantity": "the barrier to uniform reversal by the tetragonal structure, in meV per formula unit", "methods_and_checks": ["DFT, from structures that the learned potential PET-MAD proposed. Each semilocal functional has its own relaxations, and any other method is a single point on those of r²SCAN+rVV10. A film is a bulk cell, strained from its own composition's stress-free polar phase. A barrier is its top over the starting state, so it leaves out the larger climb from any lower structure on the way. Barriers have no measured values. The nearest checks against measurements follow, for r²SCAN+rVV10. The steepest slope of a uniform reversal's energy against its polarisation, on the route where it's least, against the coercive fields along c of (111) HfO2 films with Ce, Y or Zr: 7.7 times as large on 5 values (mark 50%). This missed our marks. Films switch by nuclei and moving walls."], "members": [{"member": "Sr", "r²SCAN+rVV10": 75.4, "r²SCAN": 73.8, "PBEsol": 69.2, "LDA": 69.0, "HSE06": 68.5}, {"member": "Mg", "r²SCAN+rVV10": 72.5, "r²SCAN": 73.4, "PBEsol": 67.1, "LDA": 63.7, "HSE06": 66.9}, {"member": "Ca", "note": "Its own record lists a doubt. In r²SCAN the band by the tetragonal structure settled on another way than in r²SCAN+rVV10, so its top (80.6 meV per formula unit) isn't counted as this route's barrier.", "r²SCAN+rVV10": 68.7, "PBEsol": 63.7, "LDA": 60.9, "HSE06": 62.6}, {"member": "Ba", "r²SCAN+rVV10": 97.7, "r²SCAN": 93.9, "PBEsol": 87.6, "LDA": 88.0, "HSE06": 87.9}], "agreement": {"margin": 2.0, "all methods": {"on_each_member's_sign": {"agree": 4, "disagree": 0}, "on_each_pair's_order": {"agree": 5, "disagree": 0, "too_close_to_tell": 1}}, "PBEsol against r²SCAN+rVV10": {"on_each_member's_sign": {"agree": 4, "disagree": 0}, "on_each_pair's_order": {"agree": 6, "disagree": 0}, "mean_difference": -6.68, "mean_absolute_difference_as_percent_of_the_mean_size": 8.5, "mean_absolute_difference_in_changes_between_members_as_percent_of_their_mean_size": 17.9}, "LDA against r²SCAN+rVV10": {"on_each_member's_sign": {"agree": 4, "disagree": 0}, "on_each_pair's_order": {"agree": 6, "disagree": 0}, "mean_difference": -8.18, "mean_absolute_difference_as_percent_of_the_mean_size": 10.4, "mean_absolute_difference_in_changes_between_members_as_percent_of_their_mean_size": 12.1}, "HSE06 against r²SCAN+rVV10": {"on_each_member's_sign": {"agree": 4, "disagree": 0}, "on_each_pair's_order": {"agree": 5, "disagree": 0, "too_close_to_tell": 1}, "mean_difference": -7.1, "mean_absolute_difference_as_percent_of_the_mean_size": 9.0, "mean_absolute_difference_in_changes_between_members_as_percent_of_their_mean_size": 14.9}, "r²SCAN against r²SCAN+rVV10": {"on_each_member's_sign": {"agree": 3, "disagree": 0}, "on_each_pair's_order": {"agree": 2, "disagree": 0, "too_close_to_tell": 1}, "mean_difference": -1.5, "mean_absolute_difference_as_percent_of_the_mean_size": 2.6, "mean_absolute_difference_in_changes_between_members_as_percent_of_their_mean_size": 18.7}}}, {"quantity": "the barrier to uniform reversal across the cation planes, in meV per formula unit", "methods_and_checks": ["DFT, from structures that the learned potential PET-MAD proposed. Each semilocal functional has its own relaxations, and any other method is a single point on those of r²SCAN+rVV10. A film is a bulk cell, strained from its own composition's stress-free polar phase. A barrier is its top over the starting state, so it leaves out the larger climb from any lower structure on the way. Barriers have no measured values. The nearest checks against measurements follow, for r²SCAN+rVV10. The steepest slope of a uniform reversal's energy against its polarisation, on the route where it's least, against the coercive fields along c of (111) HfO2 films with Ce, Y or Zr: 7.7 times as large on 5 values (mark 50%). This missed our marks. Films switch by nuclei and moving walls."], "members": [{"member": "Sr", "r²SCAN+rVV10": 156.9, "r²SCAN": 168.2, "PBEsol": 155.7, "LDA": 152.7, "HSE06": 179.0}, {"member": "Mg", "r²SCAN+rVV10": 160.1, "r²SCAN": 169.3, "PBEsol": 156.2, "LDA": 152.8, "HSE06": 183.2}, {"member": "Ca", "r²SCAN+rVV10": 161.6, "r²SCAN": 173.2, "PBEsol": 160.0, "LDA": 157.5, "HSE06": 184.7}, {"member": "Ba", "r²SCAN+rVV10": 152.9, "r²SCAN": 163.9, "PBEsol": 151.6, "LDA": 148.8, "HSE06": 173.7}], "agreement": {"margin": 2.0, "all methods": {"on_each_member's_sign": {"agree": 4, "disagree": 0}, "on_each_pair's_order": {"agree": 4, "disagree": 0, "too_close_to_tell": 2}}, "r²SCAN against r²SCAN+rVV10": {"on_each_member's_sign": {"agree": 4, "disagree": 0}, "on_each_pair's_order": {"agree": 4, "disagree": 0, "too_close_to_tell": 2}, "mean_difference": 10.8, "mean_absolute_difference_as_percent_of_the_mean_size": 6.8, "mean_absolute_difference_in_changes_between_members_as_percent_of_their_mean_size": 25.6}, "PBEsol against r²SCAN+rVV10": {"on_each_member's_sign": {"agree": 4, "disagree": 0}, "on_each_pair's_order": {"agree": 4, "disagree": 0, "too_close_to_tell": 2}, "mean_difference": -2.0, "mean_absolute_difference_as_percent_of_the_mean_size": 1.3, "mean_absolute_difference_in_changes_between_members_as_percent_of_their_mean_size": 28.7}, "LDA against r²SCAN+rVV10": {"on_each_member's_sign": {"agree": 4, "disagree": 0}, "on_each_pair's_order": {"agree": 4, "disagree": 0, "too_close_to_tell": 2}, "mean_difference": -4.92, "mean_absolute_difference_as_percent_of_the_mean_size": 3.1, "mean_absolute_difference_in_changes_between_members_as_percent_of_their_mean_size": 33.1}, "HSE06 against r²SCAN+rVV10": {"on_each_member's_sign": {"agree": 4, "disagree": 0}, "on_each_pair's_order": {"agree": 5, "disagree": 0, "too_close_to_tell": 1}, "mean_difference": 22.3, "mean_absolute_difference_as_percent_of_the_mean_size": 14.1, "mean_absolute_difference_in_changes_between_members_as_percent_of_their_mean_size": 27.0}}}, {"quantity": "the barrier on the lowest free path found, in meV per formula unit", "methods_and_checks": ["DFT, from structures that the learned potential PET-MAD proposed. Each semilocal functional has its own relaxations, and any other method is a single point on those of r²SCAN+rVV10. A film is a bulk cell, strained from its own composition's stress-free polar phase. A barrier is its top over the starting state, so it leaves out the larger climb from any lower structure on the way. On a free path the rows of atoms needn't reverse in step, so its barrier depends on the cell's size. The main method is r²SCAN+rVV10. The other methods have only the saddle that is highest in the main one. Barriers have no measured values. The nearest checks against measurements follow, for r²SCAN+rVV10. The steepest slope of a uniform reversal's energy against its polarisation, on the route where it's least, against the coercive fields along c of (111) HfO2 films with Ce, Y or Zr: 7.7 times as large on 5 values (mark 50%). This missed our marks. Films switch by nuclei and moving walls."], "members": [{"member": "Sr", "note": "Its own record lists a doubt. In PET-MAD the free path passes through a structure 36 meV per formula unit below both polar states. The barrier that is given counts from the start, and the climb out of that structure is larger.", "r²SCAN+rVV10": 33.2, "r²SCAN": 33.8, "PBEsol": 31.5, "LDA": 33.2, "HSE06": 35.3}, {"member": "Mg", "note": "Its own record lists a doubt. In PET-MAD the free path passes through a structure 50 meV per formula unit below both polar states. The barrier that is given counts from the start, and the climb out of that structure is larger.", "r²SCAN+rVV10": 32.3, "r²SCAN": 32.0, "PBEsol": 29.9, "LDA": 32.7, "HSE06": 34.1}, {"member": "Ca", "note": "Its own record lists a doubt. In PET-MAD the free path passes through a structure 44 meV per formula unit below both polar states. The barrier that is given counts from the start, and the climb out of that structure is larger.", "r²SCAN+rVV10": 33.3, "r²SCAN": 32.3, "PBEsol": 29.8, "LDA": 33.3, "HSE06": 34.0}, {"member": "Ba", "note": "Its own record lists a doubt. In PET-MAD the free path passes through a structure 34 meV per formula unit below both polar states. The barrier that is given counts from the start, and the climb out of that structure is larger.", "r²SCAN+rVV10": 33.7, "r²SCAN": 34.3, "PBEsol": 32.0, "LDA": 33.8, "HSE06": 35.8}], "agreement": {"margin": 2.0, "all methods": {"on_each_member's_sign": {"agree": 4, "disagree": 0}, "on_each_pair's_order": {"agree": 0, "disagree": 0, "too_close_to_tell": 6}}, "r²SCAN against r²SCAN+rVV10": {"on_each_member's_sign": {"agree": 4, "disagree": 0}, "on_each_pair's_order": {"agree": 0, "disagree": 0, "too_close_to_tell": 6}, "mean_difference": -0.025, "mean_absolute_difference_as_percent_of_the_mean_size": 1.9, "mean_absolute_difference_in_changes_between_members_as_percent_of_their_mean_size": null}, "PBEsol against r²SCAN+rVV10": {"on_each_member's_sign": {"agree": 4, "disagree": 0}, "on_each_pair's_order": {"agree": 0, "disagree": 0, "too_close_to_tell": 6}, "mean_difference": -2.33, "mean_absolute_difference_as_percent_of_the_mean_size": 7.0, "mean_absolute_difference_in_changes_between_members_as_percent_of_their_mean_size": null}, "LDA against r²SCAN+rVV10": {"on_each_member's_sign": {"agree": 4, "disagree": 0}, "on_each_pair's_order": {"agree": 0, "disagree": 0, "too_close_to_tell": 6}, "mean_difference": 0.125, "mean_absolute_difference_as_percent_of_the_mean_size": 0.4, "mean_absolute_difference_in_changes_between_members_as_percent_of_their_mean_size": null}, "HSE06 against r²SCAN+rVV10": {"on_each_member's_sign": {"agree": 4, "disagree": 0}, "on_each_pair's_order": {"agree": 0, "disagree": 0, "too_close_to_tell": 6}, "mean_difference": 1.67, "mean_absolute_difference_as_percent_of_the_mean_size": 5.1, "mean_absolute_difference_in_changes_between_members_as_percent_of_their_mean_size": null}}}, {"quantity": "the polarisation that reverses by the tetragonal structure, in μC/cm²", "methods_and_checks": ["DFT, from structures that the learned potential PET-MAD proposed. Each semilocal functional has its own relaxations, and any other method is a single point on those of r²SCAN+rVV10. A film is a bulk cell, strained from its own composition's stress-free polar phase. The nearest checks against measurements follow, for r²SCAN+rVV10. The polarisation by the tetragonal route, against spontaneous ones inferred from Y-doped HfO2 films: 12% off on 3 values (mark 20%). This met our marks. That polarisation, against √3 times the remanent one of (111) HfO2 films with Ce, Y or Zr: 2.1 times as large on 5 values (mark 20%); the changes are 46% off; 2 of 2 go the right way. This missed our marks. A remanent value counts only the part of a film that is polar and switches."], "members": [{"member": "Sr", "r²SCAN+rVV10": 52.2, "r²SCAN": 50.6, "PBEsol": 52.4, "LDA": 54.3}, {"member": "Mg", "r²SCAN+rVV10": 53.1, "r²SCAN": 51.6, "PBEsol": 53.4, "LDA": 55.3}, {"member": "Ca", "r²SCAN+rVV10": 52.4, "r²SCAN": 50.9, "PBEsol": 52.7, "LDA": 54.6}, {"member": "Ba", "r²SCAN+rVV10": 50.9, "r²SCAN": 49.3, "PBEsol": 51.1, "LDA": 53.0}], "agreement": {"margin": 0.3, "all methods": {"on_each_member's_sign": {"agree": 4, "disagree": 0}, "on_each_pair's_order": {"agree": 5, "disagree": 0, "too_close_to_tell": 1}}, "r²SCAN against r²SCAN+rVV10": {"on_each_member's_sign": {"agree": 4, "disagree": 0}, "on_each_pair's_order": {"agree": 5, "disagree": 0, "too_close_to_tell": 1}, "mean_difference": -1.55, "mean_absolute_difference_as_percent_of_the_mean_size": 3.0, "mean_absolute_difference_in_changes_between_members_as_percent_of_their_mean_size": 5.9}, "PBEsol against r²SCAN+rVV10": {"on_each_member's_sign": {"agree": 4, "disagree": 0}, "on_each_pair's_order": {"agree": 5, "disagree": 0, "too_close_to_tell": 1}, "mean_difference": 0.25, "mean_absolute_difference_as_percent_of_the_mean_size": 0.5, "mean_absolute_difference_in_changes_between_members_as_percent_of_their_mean_size": 5.9}, "LDA against r²SCAN+rVV10": {"on_each_member's_sign": {"agree": 4, "disagree": 0}, "on_each_pair's_order": {"agree": 5, "disagree": 0, "too_close_to_tell": 1}, "mean_difference": 2.15, "mean_absolute_difference_as_percent_of_the_mean_size": 4.1, "mean_absolute_difference_in_changes_between_members_as_percent_of_their_mean_size": 5.9}}}, {"quantity": "the polarisation that reverses across the cation planes, in μC/cm²", "methods_and_checks": ["DFT, from structures that the learned potential PET-MAD proposed. Each semilocal functional has its own relaxations, and any other method is a single point on those of r²SCAN+rVV10. A film is a bulk cell, strained from its own composition's stress-free polar phase. The nearest checks against measurements follow, for r²SCAN+rVV10. The polarisation by the tetragonal route, against spontaneous ones inferred from Y-doped HfO2 films: 12% off on 3 values (mark 20%). This met our marks. That polarisation, against √3 times the remanent one of (111) HfO2 films with Ce, Y or Zr: 2.1 times as large on 5 values (mark 20%); the changes are 46% off; 2 of 2 go the right way. This missed our marks. A remanent value counts only the part of a film that is polar and switches."], "members": [{"member": "Sr", "r²SCAN+rVV10": 65.0, "r²SCAN": 66.2, "PBEsol": 65.1, "LDA": 65.2}, {"member": "Mg", "r²SCAN+rVV10": 66.2, "r²SCAN": 67.1, "PBEsol": 66.0, "LDA": 66.2}, {"member": "Ca", "r²SCAN+rVV10": 66.0, "r²SCAN": 66.9, "PBEsol": 65.8, "LDA": 66.0}, {"member": "Ba", "r²SCAN+rVV10": 63.9, "r²SCAN": 65.2, "PBEsol": 64.1, "LDA": 64.0}], "agreement": {"margin": 0.3, "all methods": {"on_each_member's_sign": {"agree": 4, "disagree": 0}, "on_each_pair's_order": {"agree": 5, "disagree": 0, "too_close_to_tell": 1}}, "r²SCAN against r²SCAN+rVV10": {"on_each_member's_sign": {"agree": 4, "disagree": 0}, "on_each_pair's_order": {"agree": 5, "disagree": 0, "too_close_to_tell": 1}, "mean_difference": 1.08, "mean_absolute_difference_as_percent_of_the_mean_size": 1.6, "mean_absolute_difference_in_changes_between_members_as_percent_of_their_mean_size": 19.0}, "PBEsol against r²SCAN+rVV10": {"on_each_member's_sign": {"agree": 4, "disagree": 0}, "on_each_pair's_order": {"agree": 5, "disagree": 0, "too_close_to_tell": 1}, "mean_difference": -0.025, "mean_absolute_difference_as_percent_of_the_mean_size": 0.3, "mean_absolute_difference_in_changes_between_members_as_percent_of_their_mean_size": 19.0}, "LDA against r²SCAN+rVV10": {"on_each_member's_sign": {"agree": 4, "disagree": 0}, "on_each_pair's_order": {"agree": 5, "disagree": 0, "too_close_to_tell": 1}, "mean_difference": 0.075, "mean_absolute_difference_as_percent_of_the_mean_size": 0.1, "mean_absolute_difference_in_changes_between_members_as_percent_of_their_mean_size": 8.9}}}]}